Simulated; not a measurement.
{"formula": "LaMgPd2Zn2", "space_group": "P-3m1", "property": "relaxed structure and formation energy", "method": {"name": "r²SCAN", "program": "dft", "known_error": "On alloys and other crystals with few anions or none in our tests, it missed measured formation enthalpies by 0.05 eV per atom and volumes by 1.5% on average. Its competing phases and elements may have used any of our builds. Put on one zero, their energies agreed within 0.13 meV per atom in nine of ten, but about one magnetic run in fifty ended in another state."}, "notes": ["A learned potential took the relaxation's first steps, and DFT finished it. No distortion of lower symmetry was looked for, except any that an order of spins or orbitals brings, so the crystal may be unstable against one.", "The hull is built from a list of measured and predicted phases of these elements, in the same method. Most of those were relaxed by a learned potential and then loosely by DFT, which in a few left the potential's cell as it was.", "In our tests the cohesive energies of 22 transition metals missed by 0.4 eV per atom on average, and a compound carries its elements' errors in proportion.", "The states at the Fermi level are averaged over about 0.1 eV.", "Our list of phases has no other structure of this formula, so none was compared."], "values": {"formation_energy_eV_per_atom": -0.628, "energy_above_hull_meV_per_atom": 23, "cohesive_energy_eV_per_atom": 3.43, "band_gap_eV": 0.0, "states_at_fermi_level_per_eV_per_atom": 0.4, "unenhanced_sommerfeld_coefficient_mJ_per_K2_per_mol_of_atoms": 0.95, "density_g_per_cm3": 7.23, "volume_Å3_per_atom": 19.41, "magnetic_order": "none", "dimensions_of_bonding": 3, "is_polar": false, "nearest_neighbours_Å": {"Pd–Zn": 2.56, "Mg–Zn": 2.86, "La–Pd": 3.29}, "neighbours": {"La": "6 Pd at 3.29 Å, 6 Zn at 3.34 Å and 2 Mg at 3.43 Å", "Mg": "6 Zn at 2.86 Å, 6 Pd at 2.90 Å and 2 La at 3.43 Å", "Pd": "4 Zn (3 at 2.56 and 1 at 2.65 Å), 3 Mg at 2.90 Å and 3 La at 3.29 Å", "Zn": "4 Pd (3 at 2.56 and 1 at 2.65 Å), 3 Mg at 2.86 Å and 3 La at 3.34 Å"}, "shortest_distances_of_other_pairs_Å": {"Zn–Zn": 3.63, "Pd–Pd": 3.74}, "lowest_mixture_of_other_formulas": [{"formula": "LaPdZn2", "space_group": "Cmcm", "share_of_atoms": 0.667, "formation_energy_eV_per_atom": -0.618, "structure_is_by_analogy": true}, {"formula": "MgPd", "space_group": "Pm-3m", "share_of_atoms": 0.333, "formation_energy_eV_per_atom": -0.717, "structure_is_from": "the Materials Project"}], "energy_above_that_mixture_meV_per_atom": 23}, "structure": {"cell": {"a": 4.427, "c": 6.862}, "sites": [["La", "1a", 0, 0, 0], ["Mg", "1b", 0, 0, 0.5], ["Pd", "2d", "1/3", "2/3", 0.301], ["Zn", "2d", "1/3", "2/3", 0.6876]], "relaxed_in": "r²SCAN", "before_relaxation": {"source": "a calculated one from the Alexandria database", "space_group": "P-3m1", "cell": {"a": 4.461, "c": 6.89}, "sites": [["La", "1a", 0, 0, 0], ["Mg", "1b", 0, 0, 0.5], ["Pd", "2d", "1/3", "2/3", 0.2967], ["Zn", "2d", "1/3", "2/3", 0.6928]]}}, "notes_on_the_results": {"notes": ["The formation energy is relative to double hcp La, hcp Mg, fcc Pd (ferromagnetic in r²SCAN, unlike the real metal; the moments lower that metal by about 10 meV per Pd atom) and hcp Zn.", "No lower state came from starting with parallel or opposed spins."]}, "run_times": {"relaxation_and_ground_state": ["The learned potential PET-MAD, first guess at the structure, which DFT may not use (6 atoms): 14 s on 4 vCPUs (AMD EPYC).", "r²SCAN single point, 9 runs: from 6 s (6 atoms, 320 k-points, light settings) to 15 s (12 atoms, 192 k-points, spin-polarised, light settings) on 4 vCPUs (AMD EPYC), summing to 93 s.", "r²SCAN single point, 2 runs (12 atoms, spin-polarised, light settings): 11 s (160 k-points) and 16 s (256 k-points) on 16 vCPUs (AMD EPYC).", "r²SCAN relaxation (6 atoms, 450 k-points, 5 steps): 21 s on 4 vCPUs (AMD EPYC).", "r²SCAN relaxation (6 atoms, 847 k-points, 4 steps): 9 s on 16 vCPUs (AMD EPYC).", "r²SCAN single point with band energies (6 atoms, 450 k-points, bands at 254 k-points): 23 s on 4 vCPUs (AMD EPYC).", "Together these used 20 vCPU-minutes."]}}